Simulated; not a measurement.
{"formula": "Cs2TlAsBr6", "space_group": "Fm-3m", "property": "orbital make-up of the electronic states", "method": {"name": "r²SCAN+rVV10, with Löwdin's projections of the states", "program": "our DFT code", "known_error": "In our tests on 61 crystals, our DFT code and VASP agreed within 0.05 eV on a centre and 1 point on a share nine times in ten, but another choice of orbitals often changes a share by 10 to 60% of itself, and typically moves a centre by 0.1 eV, or by 0.3 for an early metal's d and 0.7 for a metal's p."}, "notes": ["Our DFT code projects the states on free atoms' orbitals, made orthogonal by Löwdin's method, and our own script averages over energy, so counts and shares are approximate.", "A shell's centre is the mean energy of the middle 80% of its filled states, over all its element's atoms, and its marks are the means around their 10% and 90% points. Its count includes its share of the bonds, so a formally empty shell has one too.", "Energies are from the valence-band top, and states are counted down to −17 eV. A shell may have gaps between its marks, so its centre is a mean and needn't be a level. Weight in a distant band can pull a mark far out, and the centre too.", "The shares of the highest filled and the lowest empty state are means over any states that are degenerate with them. Those within 0.3 eV can differ, since a flatter band nearby can outweigh that state.", "The rest of the states lies in shells that aren't named, such as most elements' outer s, or in no orbital, as between the atoms. Most metals' empty p shells aren't projected on, so their neighbours' counts and shares take in part of that weight.", "The empty d shell of Cs isn't projected on, so the other atoms' shares take in part of that weight.", "These states are calculated without spin–orbit coupling, which would split Br 4p, Cs 5p and Tl 6p.", "The remaining notes are on the crystal's structure and ground state.", "Without spin–orbit coupling, the gap in r²SCAN+rVV10 of a halide of Tl or Pb is typically about 10% too narrow.", "With spin–orbit coupling a gap in r²SCAN+rVV10 is usually too narrow, so it needn't be nearer the real one than the gap without."], "caution": "Some of these results are doubtful; see the notes after them.", "structure": {"cell": {"a": 11.359}, "sites": [["Cs", "8c", 0.25, 0.25, 0.25], ["Tl", "4a", 0, 0, 0], ["As", "4b", 0.5, 0.5, 0.5], ["Br", "24e", 0.2676, 0, 0]], "relaxed_in": "r²SCAN+rVV10", "starting_structure": "a calculated one from the Materials Project"}, "values": {"filled_shells": {"Cs 5p": {"electrons_per_atom": 6.0, "centre_eV": -8.69, "lower_mark_eV": -8.7, "upper_mark_eV": -8.7}, "Tl 6s": {"electrons_per_atom": 1.9, "centre_eV": -4.89, "lower_mark_eV": -6.9, "upper_mark_eV": -1.3}, "Tl 6p": {"electrons_per_atom": 1.1, "centre_eV": null, "lower_mark_eV": null, "upper_mark_eV": -2.2}, "As 4s": {"electrons_per_atom": 2.0, "centre_eV": -10.82, "lower_mark_eV": -15.8, "upper_mark_eV": -2.1}, "As 4p": {"electrons_per_atom": 2.4, "centre_eV": null, "lower_mark_eV": null, "upper_mark_eV": -3.3}, "Br 4p": {"electrons_per_atom": 5.4, "centre_eV": -3.08, "lower_mark_eV": -5.2, "upper_mark_eV": -2.2}}, "shares_within_0.3_eV_of_the_valence_band_top_percent": {"Br 4p": 55, "Tl 6s": 24, "As 4s": 11, "As 4p": 4, "Tl 6p": 3, "the rest": 2}, "shares_within_0.3_eV_of_the_conduction_band_bottom_percent": {"As 4p": 45, "Tl 6p": 27, "Br 4p": 16, "the rest": 12}, "shares_of_the_highest_filled_state_percent": {"Br 4p": 60, "Tl 6s": 27, "As 4s": 13, "the rest": 1}, "shares_of_the_lowest_empty_state_percent": {"As 4p": 45, "Tl 6p": 32, "Br 4p": 11, "the rest": 12}}, "ground_state": {"method": "r²SCAN+rVV10", "program": "our DFT code", "energy_above_hull_meV_per_atom": 34, "magnetic_order": "none"}, "notes_on_the_results": {"notes": ["Part of Tl 6p lies far down, among the s bands, which pull its lower mark down to −15.6 eV, and can pull its centre too, which comes out at −6.60 eV, so neither is given as a value.", "Part of As 4p lies far down, among the s bands, which pull its lower mark down to −13.5 eV, and can pull its centre too, which comes out at −5.89 eV, so neither is given as a value.", "The highest energy at which Cs 5p holds most of the states is −8.62 eV, and the next band begins 1.65 eV above that.", "At the valence-band top the band is so light that few k-points lie near it, so the shares within 0.3 eV of it may be off by 10 points."]}, "run_times": {"this_property": ["Our DFT code, r²SCAN+rVV10 single point with density of states (10 atoms, 4×4×4 k-mesh, 9×9×9 k-mesh for the density of states): 11 s on 16 vCPUs (Intel Xeon)."]}}